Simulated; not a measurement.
{"formula": "LiPd2Ge", "space_group": "Fm-3m", "property": "sound speeds, the Debye temperature, and rough estimates of the thermal conductivity", "method": {"name": "Christoffel's equation for sound, starting from the crystal as relaxed in rev-vdW-DF2", "program": "VASP 6.6.1", "run_in": "rev-vdW-DF2", "by_quantity": ["Debye temperature, longitudinal speed of sound, transverse speed of sound: rev-vdW-DF2, from the elastic constants"], "in_general": "The elastic constants, from strained cells in the ground state's own method, give the speeds and the Debye temperature. Cahill's model gives the conductivity of a glass, and Slack's formula a rough one for the crystal, with no scattering calculated and the anharmonicity guessed from Poisson's ratio. In our test on 51 measured crystals, with r²SCAN's elastic constants, Slack's was typically off by a factor of 2.6, either way. The ground state's own program gives the stresses. Our own scripts fit the elastic constants to them, and apply the published formulas."}, "structure": {"cell": {"a": 6.042}, "sites": [["Li", "4a", 0, 0, 0], ["Pd", "8c", 0.25, 0.25, 0.25], ["Ge", "4b", 0.5, 0.5, 0.5]], "relaxed_in": "rev-vdW-DF2", "starting_structure": "a calculated one from the Materials Project"}, "values": {"longitudinal_sound_speed_of_a_polycrystal_in_km/s": 4.38, "shear_sound_speed_of_a_polycrystal_in_km/s": 1.85, "Debye_mean_of_the_sound_speeds_in_km/s": 1.94, "highest_sound_speed_in_any_direction_in_km/s": 5.01, "lowest_sound_speed_in_any_direction_in_km/s": 0.91, "acoustic_impedance_of_a_polycrystal_in_MRayl": 38.6, "Debye_temperature_from_the_elastic_constants_in_K": 240, "least_lattice_thermal_conductivity_at_300_K_by_Cahill's_model_in_W/(m_K)": 0.72, "lattice_thermal_conductivity_at_300_K_by_Slack's_formula_in_W/(m_K)": null}, "notes_on_the_results": {"notes": ["Sound, from the elastic constants by VASP's rev-vdW-DF2: in a polycrystal 4.38 km/s lengthwise and 1.85 in shear, from a bulk modulus of 129 GPa, a shear modulus of 30.0 GPa and a density of 8.81 g/cm³. Its acoustic impedance is 38.6 MRayl.", "The three waves' speeds in km/s are 3.97, 2.79 and 2.79 along a. Over all directions they range from 0.91 to 5.01.", "Debye temperature: 240 K, from a mean speed of 1.94 km/s, which is over the single crystal's directions and weights the slowest waves most.", "Cahill's model gives 0.72 W/(m K) at 300 K for the conductivity that its lattice would have as a glass, which is roughly the least that it could have.", "In rev-vdW-DF2 it is a metal, whose electrons carry and scatter heat, so Slack's estimate is left out."]}, "run_times": {"this_calculation": ["The learned potential PET-OMat, finite-difference Hessian to precondition DFT's relaxation, 2 runs (4 atoms): 9 to 10 s each on 4 vCPUs (Intel Xeon).", "VASP, rev-vdW-DF2 relaxation in a fixed cell for the elastic constants, 2 runs (4 atoms, 17×17×17 k-mesh, 2 steps): 4.0 to 5.3 min each on 16 vCPUs (AMD EPYC).", "Together these used 2.5 vCPU-hours."]}}